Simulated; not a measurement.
{"formula": "C3S8", "space_group": "P-1", "property": "relaxed structure and formation energy", "method": {"name": "r²SCAN+rVV10", "program": "dft", "known_error": "On crystals of molecules or chains in our tests, it missed measured formation enthalpies by 0.07 eV per atom and volumes by 3% on average. Its competing phases and elements may have used any of our builds. Put on one zero, their energies agreed within 0.13 meV per atom in nine of ten, but about one magnetic run in fifty ended in another state."}, "notes": ["A learned potential took the relaxation's first steps, and DFT finished it. No distortion of lower symmetry was looked for, except any that an order of spins or orbitals brings, so the crystal may be unstable against one.", "The hull is built from a list of measured and predicted phases of these elements, in the same method. Most of those were relaxed by a learned potential and then loosely by DFT, which in a few left the potential's cell as it was.", "The cohesive energy is relative to free atoms, and not to free molecules.", "A label such as C1 counts that element's sites, in the structure's order.", "Our list of phases has no other structure of this formula, so none was compared."], "caution": "Some of these results are doubtful; see the notes after them.", "structure": {"cell": {"a": 4.321, "b": 9.102, "c": 11.715, "alpha": 101.72, "beta": 96.02, "gamma": 92.89}, "sites": [["C", "2i", 0.1416, 0.4694, 0.3116], ["C", "2i", 0.1775, 0.2923, 0.6795], ["C", "2i", 0.2125, 0.3624, 0.7952], ["S", "2i", 0.0265, 0.528, 0.8289], ["S", "2i", 0.0526, 0.6219, 0.4148], ["S", "2i", 0.108, 0.9545, 0.663], ["S", "2i", 0.1829, 0.1204, 0.9366], ["S", "2i", 0.3366, 0.9405, 0.8245], ["S", "2i", 0.3532, 0.13, 0.6163], ["S", "2i", 0.3628, 0.338, 0.3442], ["S", "2i", 0.4363, 0.3062, 0.9108]], "relaxed_in": "r²SCAN+rVV10", "before_relaxation": {"source": "a measured one from the Crystallography Open Database", "space_group": "P-1", "cell": {"a": 4.42, "b": 9.136, "c": 11.762, "alpha": 101.61, "beta": 96.2, "gamma": 92.28}, "sites": [["C", "2i", 0.1433, 0.4723, 0.3097], ["C", "2i", 0.1744, 0.292, 0.6821], ["C", "2i", 0.2112, 0.3612, 0.7943], ["S", "2i", 0.0245, 0.5257, 0.8296], ["S", "2i", 0.0568, 0.6242, 0.413], ["S", "2i", 0.1075, 0.9583, 0.6653], ["S", "2i", 0.1834, 0.1236, 0.9366], ["S", "2i", 0.3312, 0.9449, 0.8259], ["S", "2i", 0.3489, 0.1294, 0.6179], ["S", "2i", 0.3644, 0.3417, 0.3419], ["S", "2i", 0.4345, 0.3053, 0.9104]]}}, "values": {"formation_energy_eV_per_atom": 0.226, "energy_above_hull_meV_per_atom": 226, "cohesive_energy_eV_per_atom": 4.11, "band_gap_eV": 1.52, "gap_is_direct": false, "least_direct_gap_eV": 1.74, "density_g_per_cm3": 2.17, "volume_Å3_per_atom": 20.34, "magnetic_order": "none", "dimensions_of_bonding": 0, "is_polar": false, "nearest_neighbours_Å": {"C–C": 1.37, "C–S": 1.65, "S–S": 2.06}, "neighbours": {"C1": "3 S (1 at 1.65 and 2 at 1.73 Å)", "C2 and C3": "1 C at 1.37 Å and 2 S at 1.74 to 1.76 Å", "S1 and S2": "2 C at 1.73 to 1.74 Å (98° apart)", "S3, S4 and S5": "2 S at 2.06 to 2.07 Å (103 to 105° apart)", "S6 and S8": "1 C at 1.76 Å and 1 S at 2.06 to 2.07 Å (C–S–S 104 to 105°)", "S7": "1 C at 1.65 Å"}, "lowest_mixture_of_other_formulas": [{"formula": "S", "share_of_atoms": 0.727}, {"formula": "C", "share_of_atoms": 0.273}], "energy_above_that_mixture_meV_per_atom": 226}, "measured": ["Measured at an unlisted temperature: a = 4.420 Å, b = 9.136 Å, c = 11.762 Å, α = 101.61°, β = 96.20° and γ = 92.28° (Baumer et al., Acta Crystallographica C, 1993; COD 2001128). The relaxed volume is 3.1% smaller. In the measured cell, the relaxed fractional coordinates put every atom within 0.05 Å of its measured place. One C atom's nearest C in the measured crystal lies at 1.33 Å, and in the relaxed one those two lie 1.36 Å apart. Either the calculation or the measurement may be at fault, since published coordinates are often much less sure than the cell.", "Measured: volume 20.98 Å³/atom (diffraction)."], "notes_on_the_results": {"notes": ["The strongest bonds, judged by their lengths, form separate C₃S₈ groups, and the shortest contact between those is S–S at 3.25 Å.", "The formation energy is relative to graphite and orthorhombic S₈.", "No moments survive from a start with parallel spins.", "The band gap is indirect, from the zone-boundary point k = (0.5, 0, −0.5) to a point near k = (0.01, −0.39, 0.56). The least direct gap lies at the zone-boundary point k = (0, 0.5, −0.5). Here k is in the reciprocal axes of the conventional cell.", "In our tests on crystals of molecules, so narrow a gap in r²SCAN+rVV10 was typically 25 to 40% narrower than HSE06's, which may itself be too narrow."]}, "run_times": {"relaxation_and_ground_state": ["The learned potential PET-MAD, first guess at the structure, which DFT may not use (22 atoms): 11 s on 4 vCPUs (Intel Xeon).", "r²SCAN+rVV10 single point (22 atoms, 20 k-points, spin-polarised): 36 s on 4 vCPUs (Intel Xeon Platinum 8259CL).", "r²SCAN+rVV10 relaxation (22 atoms, 20 k-points, 10 steps): 8 s on 16 vCPUs (AMD EPYC).", "r²SCAN+rVV10 relaxation (22 atoms, 96 k-points, 2 steps): 3 s on one H100 GPU.", "r²SCAN+rVV10 single point with band energies (22 atoms, 24 k-points, bands at 123 k-points): 3 s on one H100 GPU.", "r²SCAN+rVV10 single point with band energies, 2 runs (22 atoms, 24 k-points, bands at 30 k-points): 17 to 52 s each on 4 vCPUs.", "Together these used 9.9 vCPU-minutes and 6 s of an H100."]}}